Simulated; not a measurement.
{"defect": "a dangling bond on N, backed by two Si", "passivant": "S in place of the N", "place": "2.0 Å into the amorphous SiO₂ from interface 2, Si(001) under nitrided SiO₂", "stack": "nitrided SiO₂ on Si(001)", "series": ["one dangling bond's passivants (at H146, a dangling bond on N, backed by two Si) in a stack of nitrided SiO₂ on Si(001), by the passivant"], "model": "The clean cell has 262 atoms and is 12.2 × 12.2 Å in the plane. It repeats 18 Å of Si and 12 Å of amorphous SiO₂, with no vacuum. In the plane the Si has r²SCAN's lattice constant (a = 5.444 Å). The film is one small, fully bonded network of about 2.3 g/cm³, which stands in for the glass. It has six N atoms near interface 1 and three near interface 2, but its band edges and permittivity are taken as the pure oxide's. The channel's atoms with one, two and three bonds to O or N number 4, 4 and 2 at interface 1, and 4, 6 and 1 at interface 2. The cell is one of 48 networks that were annealed by switching bonds under a model of springs, with five H atoms on chosen sorts of site. The learned potential PET-MAD relaxed the lowest, and r²SCAN chose among eight for a low energy, a clean gap, a small field in the channel and a usual density. The cell was aged until 47 anneals and pushes with PET-MAD proposed nothing that r²SCAN put 0.01 eV lower. r²SCAN then relaxed its atoms and its period. A real interface has many local structures, and this is only one.", "method": "Plane-wave PAW DFT in our DFT code, with waves that fade out about a cutoff of 510 eV and end at 561, the one k-point (¼, ¼, ¼) and 0.01 eV of Gaussian smearing. The meta-GGA r²SCAN and the screened hybrid HSE06 each relaxed all the atoms, at a fixed lattice. The learned potential PET-MAD, which knows no charge, relaxed 11 starts of the bare defect and 15 with the passivant, and proposed their forms. Rough neutral single points, and then the relaxed states' orbitals, suggested which charges could be stable with the Fermi level between about -1.6 and 2.7 eV on HSE06's scale below. No charge past ±4 was tried, nor past ±2 in a cell that differs from the clean one only by an O atom or an added H. r²SCAN relaxed the likeliest forms, and any that were built by rule, with the charge +1, 0 or −1 when bare and 0 with the passivant. HSE06 relaxed the lowest of them, and further starts. Each charge's lowest state was then solved again with a free spin and a search for lower electronic states. A charge counts only if it stays at the defect, and its periodic images are removed by this study's own solution of Komsa and Pasquarello's model for layered dielectrics. The single points are only of the charges that HSE06 holds. So small a cell can't show a shallow level. A layer's band edges are calculated apart, in the same functional on a k-mesh, and lined up by the potential at its inner atoms. They are the bulk material's, and lack a thin layer's confinement, though a monolayer's are those of the lone sheet. A crystal's have r²SCAN's shift from spin–orbit coupling, which nothing else has, and a glass's lie in the tails of its bands. No energy has vibrations or temperature.", "known_errors": "Against 10 measured activation energies of H₂'s reaction with dangling bonds and of the H's loss, with zero-point terms, HSE06 was 0.35 eV off on average (16% of their size). That missed our marks, but beat predicting no change between like cases. The others' mean misses were: HISS 0.36 eV (17%), r²SCAN 0.39 eV (18%). At the Si and Ge of a channel, its barriers counted from H₂ in the gas were on average 0.33 eV too low (21%), and its energies to free an H atom 0.48 eV too high (18%). Some of the measured barriers count from H₂ dissolved in the oxide, which could move that first error by 0.1 eV (6%) either way. Those are all in Si, SiGe, SiC or SiO₂, and no other material's, passivant's or step's energy was checked. r²SCAN's anharmonic X–H stretches were on average 2.6% from 12 measured ones, some of them on free surfaces. That failed our check, as it did no better between like cases than predicting no change. Against 10 measured levels of dangling bonds at Si and SiC under SiO₂, HSE06 was 0.58 eV off on average (28% of the gap). That failed our check, as it did no better between like cases than predicting no change. On Si its +1/0 levels were on average 0.31 eV too low (28%), and its 0/−1 levels 0.13 eV too high (12%). On SiC those of a C adatom over a second-layer C, which may not be the measured centre, were 2.01 eV too high (62%). Against 46 measured levels of main-group defects in bulk crystals, placed in the middle of such stacks' channels, HSE06 gave a value for 43, and was 0.13 eV off on average (7% of the gap). That missed our marks, but beat predicting no change between like cases. Against 24 measured levels of transition metals placed likewise, HSE06 was 0.18 eV off on average (13% of the gap). That passed our check. Against 9 measured levels in insulators, which are less surely assigned, HSE06 gave a value for 7, and was 0.54 eV off on average (8% of the insulator's calculated gap), mostly too low. That missed our marks, but beat predicting no change between like cases. Against 36 measured valence offsets at insulators, HSE06 was 0.73 eV off on average (36% of their size), mostly too low. That missed our marks, but beat predicting no change between like cases. HSE06's isotropic hyperfine couplings were a median of 22% from 9 measured ones. That missed our marks, but beat predicting no change between like cases. A 4×4 k-mesh moved r²SCAN's formation energies of seven defects by up to 0.03 eV (about 1%) in a stack on Si that is 12 Å wide, and a Si vacancy's by 0.18 eV (about 5%) in one of 11 Å. The search for forms had one round unless the method says two, and it can miss a lower one, above all in a glass. After one round, a harder search put some charge over 0.1 eV lower in r²SCAN in 18 of 70 random defects, by 0.55 eV on average (19% of those formation energies) and up to 1.3. After two, a third round did so in 8 of 50 others, by 0.47 eV on average (23% of those formation energies) and up to 1.0. A state with fewer than two unpaired electrons had our DFT code's light search for lower electronic states, and its standard one lowered none of 180 such states. In 139 defects, VASP's r²SCAN levels on the same structures differed by 0.02 eV on average (0.8% of the first layer's HSE06 gap). In 73 cases drawn at random, a wider search from another seed found a passivated form over 0.1 eV lower in r²SCAN for 21, by up to 3.44 eV (74% of its binding energy). In 69 cases, VASP's r²SCAN binding energy on the same structures differed by 0.03 eV on average (0.5%).", "notes": ["Bare: The defect may have further levels in its own layer's wider gap, since a charge whose orbital lies in the bands of Si can't be kept on it here.", "Bare: At a level outside the gap of Si, one of the two charges would in time give its carrier to those bands. It stays at the defect here, since this thin cell's gap is wider or its own atoms hold it.", "With the passivant: No other charge was run, as no form had an orbital at the defect that could take one in that range. This cell can't show a shallow level.", "With the passivant: The defect may have further levels in its own layer's wider gap, since a charge whose orbital lies in the bands of Si can't be kept on it here."], "conventions": "Edges, levels and orbitals count from each functional's own valence edge of Si, where that layer comes nearest to the bare defect. A built-in field makes that edge vary with depth, which moves any energy that changes the charge. A binding energy is what it takes to remove the passivant, and a reaction energy is negative where passivation gives energy off. A solid element has its r²SCAN structure, a dense k-mesh, and no spin unless it's Cr, Mn, Fe, Co or Ni. An energy at an edge or at mid-gap has the Fermi level there in Si, and each defect in its lowest held charge. Atoms keep their numbers in the clean stack, added ones follow those, and z runs across the layers. Each near atom is at its periodic image nearest the defect, so a bond may cross the cell's edge. An IAO charge is an atom's charge in our DFT code's intrinsic atomic orbitals.", "band_edges_eV": {"HSE06": {"Si": {"valence": 0.0, "conduction": 1.13}, "amorphous SiO₂": {"valence": -3.78, "conduction": 3.69}}, "HISS": {"Si": {"valence": 0.0, "conduction": 1.41}, "amorphous SiO₂": {"valence": -4.28, "conduction": 4.26}}, "TASK": {"Si": {"valence": 0.0, "conduction": 1.0}, "amorphous SiO₂": {"valence": -3.58, "conduction": 4.91}}, "r²SCAN": {"Si": {"valence": 0.0, "conduction": 0.76}, "amorphous SiO₂": {"valence": -3.2, "conduction": 3.16}}, "G₀W₀ from HSE06, in the bulk crystal, on HSE06's scale, with no like correction to the defect's levels": {"known_error": "G₀W₀'s edges aren't shown to be better than the hybrids'. It has no vertex terms or vibrations, its gap of Si is 1.41 eV, or 26% over the 1.12 measured at room temperature, and a start from r²SCAN made seven crystals' gaps 6 to 15% narrower.", "Si": {"valence": -0.55, "conduction": 0.86}}}, "reaction_energy_at_mid-gap_eV": {"exchanging atoms with orthorhombic S₈ and N₂ molecules": {"HSE06": -0.76, "HISS": -0.87, "r²SCAN": -0.52}}, "effect on the gap of Si": {"bare, it has the charge −1 across the gap, as a fixed charge or an ionised acceptor; with the passivant, it is neutral across the gap": ["HSE06", "r²SCAN"], "bare, it has a deep level in the gap; with the passivant, it is neutral across the gap": ["HISS"]}, "lowest_held_charges_as_the_Fermi_level_rises_through_that_gap": {"bare": {"HSE06": ["−1"], "HISS": ["0", "−1"], "TASK": ["−1"], "r²SCAN": ["−1"]}, "passivated": {"HSE06": ["0"], "HISS": ["0"], "r²SCAN": ["0"]}}, "charge_transition_levels_eV": {"bare": {"0/−1": {"HSE06": -0.24, "HISS": 0.05, "TASK": -0.67}}, "passivated": "No deep level was found."}, "agreement_of_the_functionals": {"all_give_the_reaction_with_the_elements_one_sign": true, "all_give_one_effect_on_the_gap": false}, "bare_at_mid-gap_in_HSE06": [{"charge": "−1", "net_spin_moment_mu_B": 0, "atoms": [{"atom": "N145", "bonds_angstrom": {"Si170": 1.624, "Si167": 1.627}, "bond_angles_degrees": [130.2], "iao_charge": -1.23, "iao_charge_in_the_clean_stack": -1.08}], "largest_move_of_a_host_atom_angstrom": {"within 5 Å": 0.13, "beyond": 0.07}, "localised_orbitals": [{"eV": -0.9, "spin": "both", "filling": 1.0, "share_on_the_near_atoms": 0.63, "largest_shares": {"N145": 0.45}}, {"eV": -0.71, "spin": "both", "filling": 1.0, "share_on_the_near_atoms": 0.46, "largest_shares": {"N145": 0.33}}, {"eV": -0.67, "spin": "both", "filling": 1.0, "share_on_the_near_atoms": 0.43, "largest_shares": {"N145": 0.27}}], "included_correction_for_periodic_images_eV": 0.13}], "passivated_in_HSE06": [{"charge": "0", "net_spin_moment_mu_B": 0, "atoms": [{"atom": "S263", "bonds_angstrom": {"Si167": 2.099, "Si170": 2.099}, "bond_angles_degrees": [108.0], "iao_charge": -0.45}], "new_bonds_angstrom": {"Si167–S263": 2.1, "Si170–S263": 2.1}, "largest_move_of_a_host_atom_angstrom": {"within 5 Å": 0.27, "beyond": 0.15}, "included_correction_for_periodic_images_eV": 0.0, "near_atoms_angstrom": {"S263": [0.0, 0.0, 0.0], "Si167": [1.69, 1.24, -0.14], "Si170": [0.66, -1.95, 0.41], "O188": [-0.39, 1.54, 2.46], "O259": [0.63, -2.66, -1.04], "O261": [1.48, 2.11, -1.48], "O242": [-2.59, 0.39, 1.43], "O257": [3.02, 0.36, -0.18], "O224": [1.78, 2.21, 1.17], "O193": [-0.42, -2.74, 1.31], "O256": [-1.58, 0.85, -2.55], "O237": [2.08, -2.0, 1.2], "O231": [0.15, -1.08, -3.14], "O217": [-2.92, -1.56, -0.41], "Si4": [-1.81, 0.82, 2.79], "Si9": [1.17, 1.95, 2.67], "Si154": [-3.59, -0.29, 0.36]}}], "run_times": ["r²SCAN relaxation in our DFT code, 8 runs (261 to 262 atoms): 54 to 334 s each on 16 vCPUs (AMD EPYC).", "search of the defect's forms with the learned potential PET-MAD, 2 runs (261 atoms): 152 to 199 s each on 16 vCPUs (AMD EPYC).", "r²SCAN single point with a search for lower states in our DFT code, 3 runs (261 to 262 atoms): 105 to 116 s each on 16 vCPUs (AMD EPYC).", "r²SCAN rough single points on the proposed forms in our DFT code, 3 runs (261 atoms): 35 to 66 s each on 16 vCPUs (AMD EPYC).", "HSE06 relaxation in our DFT code, 3 runs (261 to 262 atoms): 17 to 28 s each on one H200.", "HSE06 single point with a search for lower states in our DFT code, 3 runs (261 to 262 atoms): 33 to 53 s each on one H200.", "HSE06 relaxation in our DFT code (261 atoms): 28 s on one H100.", "HISS single point with a search for lower states in our DFT code, 3 runs (261 to 262 atoms): 62 to 87 s each on one H200.", "TASK single point with a search for lower states in our DFT code, 3 runs (261 to 262 atoms): 135 to 449 s each on 16 vCPUs (AMD EPYC).", "HSE06 relaxation in our DFT code (261 atoms): 200 s on 16 vCPUs (AMD EPYC).", "HSE06 single point with a search for lower states in our DFT code (261 atoms): 507 s on 32 vCPUs (AMD EPYC).", "HISS single point with a search for lower states in our DFT code (261 atoms): 636 s on 32 vCPUs (AMD EPYC)."]}